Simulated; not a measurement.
{"formula": "ZrTiSn", "space_group": "Pnma", "property": "relaxed structure and formation energy", "method": {"name": "r²SCAN", "program": "dft", "known_error": "On alloys and other crystals with few anions or none in our tests, it missed measured formation enthalpies by 0.05 eV per atom and volumes by 1.5% on average. Its competing phases and elements may have used any of our builds. Put on one zero, their energies agreed within 0.13 meV per atom in nine of ten, but about one magnetic run in fifty ended in another state."}, "notes": ["A learned potential took the relaxation's first steps, and DFT finished it. No distortion of lower symmetry was looked for, except any that an order of spins or orbitals brings, so the crystal may be unstable against one.", "The values with spin–orbit coupling rest on a further run, with no atom moved and the spins started along c. All the others leave it out.", "The hull is built from a list of measured and predicted phases of these elements, in the same method. Most of those were relaxed by a learned potential and then loosely by DFT, which in a few left the potential's cell as it was.", "In our tests the cohesive energies of 22 transition metals missed by 0.4 eV per atom on average, and a compound carries its elements' errors in proportion.", "The states at the Fermi level are averaged over about 0.1 eV.", "r²SCAN puts grey tin, the reference for Sn, about 0.1 eV per atom too far below white tin, the metal (against the real difference in Mehl et al., arXiv:2010.07168). So a metal's formation energy can be about 0.1 eV too high for each Sn atom, as our fit to measured intermetallics also finds, with a wide scatter. That changes its energy above the hull only where elemental Sn is a competing phase.", "r²SCAN can give a metal moments that are too large, or that the real one lacks, and can choose the wrong order."], "structure": {"cell": {"a": 7.36, "b": 3.879, "c": 8.865}, "sites": [["Zr", "4c", 0.0536, 0.25, 0.1607], ["Ti", "4c", 0.1218, 0.25, 0.5579], ["Sn", "4c", 0.2475, 0.25, 0.8573]], "relaxed_in": "r²SCAN", "before_relaxation": {"source": "a calculated one from the Alexandria database", "space_group": "Pnma", "cell": {"a": 7.449, "b": 3.835, "c": 8.872}, "sites": [["Zr", "4c", 0.054, 0.25, 0.1651], ["Ti", "4c", 0.1194, 0.25, 0.5642], ["Sn", "4c", 0.246, 0.25, 0.8629]]}}, "values": {"formation_energy_eV_per_atom": -0.511, "energy_above_hull_meV_per_atom": 20, "cohesive_energy_eV_per_atom": 5.06, "band_gap_eV": 0.0, "states_at_fermi_level_per_eV_per_atom": 0.54, "unenhanced_sommerfeld_coefficient_mJ_per_K2_per_mol_of_atoms": 1.28, "density_g_per_cm3": 6.77, "volume_Å3_per_atom": 21.09, "magnetic_order": "ferromagnetic", "kind_of_order_is_decided_in_this_method": true, "net_moment_μB_per_formula_unit": 1.14, "formation_energy_with_spin_orbit_eV_per_atom": -0.513, "band_gap_with_spin_orbit_eV": 0.0, "states_at_fermi_level_with_spin_orbit_per_eV_per_atom": 0.54, "dimensions_of_bonding": 3, "is_polar": false, "nearest_neighbours_Å": {"Ti–Sn": 2.8, "Zr–Sn": 2.95}, "neighbours": {"Zr": "5 Sn (2 at 2.95, 2 at 2.99 and 1 at 3.04 Å), 5 Ti (2 at 3.21, 2 at 3.41 and 1 at 3.56 Å) and 2 Zr at 3.54 Å", "Ti": "4 Sn (2 at 2.80, 1 at 2.81 and 1 at 2.86 Å), 2 Ti at 2.83 Å and 5 Zr (2 at 3.21, 2 at 3.41 and 1 at 3.56 Å)", "Sn": "4 Ti (2 at 2.80, 1 at 2.81 and 1 at 2.86 Å) and 5 Zr (2 at 2.95, 2 at 2.99 and 1 at 3.04 Å)"}, "shortest_distances_of_other_pairs_Å": {"Sn–Sn": 3.88}, "lowest_mixture_of_other_formulas": [{"formula": "Zr3Ti2Sn3", "space_group": "P6_3/mcm", "share_of_atoms": 0.667, "formation_energy_eV_per_atom": -0.59, "structure_is_by_analogy": true}, {"formula": "ZrTi2Sn", "space_group": "Cmcm", "share_of_atoms": 0.333, "formation_energy_eV_per_atom": -0.413, "structure_is_by_analogy": true}], "energy_above_that_mixture_meV_per_atom": 20}, "notes_on_the_results": {"notes": ["The formation energy is relative to ω-Zr (lower in r²SCAN than its usual form), ω-Ti (lower in r²SCAN than its usual form) and grey Sn.", "Another structure of this formula, one from Alexandria in space group P4/nmm, lies 20 meV per atom below the crystal. That structure has a formation energy of −0.531 eV per atom and 21.1 Å³ per atom, and is listed with 6 atoms in its primitive cell. On its own mesh of k-points, that structure's gap is zero in r²SCAN."]}, "run_times": {"relaxation_and_ground_state": ["The learned potential PET-MAD, first guess at the structure, which DFT may not use (12 atoms): 17 s on 4 vCPUs (AMD EPYC).", "r²SCAN single point, 2 runs (12 atoms): 6 s (168 k-points, light settings) and 9 s (40 k-points, spin-polarised) on 4 vCPUs (AMD EPYC).", "r²SCAN single point, 19 runs (spin-polarised): from 5 s (12 atoms, 192 k-points, light settings) to 30 s (24 atoms, 216 k-points) on 16 vCPUs (AMD EPYC), summing to 4.5 min.", "r²SCAN relaxation, 2 runs (spin-polarised): 13 s (12 atoms, 168 k-points, 7 steps) and 25 s (24 atoms, 90 k-points, 4 steps) on 16 vCPUs (AMD EPYC).", "r²SCAN single point with band energies (12 atoms, 432 k-points, bands at 186 k-points, spin-polarised): 19 s on 16 vCPUs (AMD EPYC).", "r²SCAN single point with density of states (12 atoms, 72 k-points, 576-point k-mesh for the density of states, spin-polarised): 9 s on 16 vCPUs (AMD EPYC).", "r²SCAN+SOC single point with density of states (12 atoms, 72 k-points, 576-point k-mesh for the density of states): 36 s on 16 vCPUs (AMD EPYC).", "Together these used 1.7 vCPU-hours."]}}